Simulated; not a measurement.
{"formula": "LiBr", "space_group": "Fm-3m", "property": "the gap in a hybrid whose share of exact exchange follows the crystal's screening", "method": {"name": "a dielectric-dependent hybrid, starting from the crystal as relaxed in r²SCAN", "program": "dft", "run_in": "DD-r²SCANH with spin–orbit coupling", "in_general": "DD-r²SCANH is r²SCAN with a share 1/ε∞ of exact exchange at every range. Elements beyond Ni bring spin–orbit coupling, except beside some lanthanides. Zero-point motion, narrowing wide gaps by up to 1 eV, is omitted. Allowing for both, over 39 solids (Riemelmoser et al., 2026, Nat. Commun. 17, 8323) its mean error was 0.1 eV for gaps under 4.5 eV and 0.4 above. HSE06 rivals it only below 2 eV. The DFT code gives the permittivity and the levels, and our own scripts find the band edges among them.", "caveats": ["This hybrid has no fitted number, but its authors chose r²SCAN as its base by agreement with measured band gaps, and this crystal may have been among those compared."]}, "notes": ["The DFT code calculated the crystal as relaxed in r²SCAN, with no atom moved, in the dielectric-dependent hybrid DD-r²SCANH, which here is r²SCAN with 31.1% exact exchange at every range.", "That share is the inverse of the electronic permittivity, which by perturbation theory in r²SCAN is 3.21."], "structure": {"cell": {"a": 5.481}, "sites": [["Li", "4a", 0, 0, 0], ["Br", "4b", 0.5, 0.5, 0.5]], "relaxed_in": "r²SCAN", "starting_structure": "a measured one from the Crystallography Open Database"}, "values": {"band_gap_by_DD-r²SCANH_in_eV": 7.63, "excess_of_the_least_direct_gap_over_the_band_gap_by_DD-r²SCANH_in_eV": 0, "electronic_permittivity_by_r²SCAN": 3.21}, "notes_on_the_results": {"notes": ["Band gap in DD-r²SCANH, with spin–orbit coupling: 7.63 eV, direct, at Γ. Without the coupling the band gap is 7.82 eV."]}, "run_times": {"this_calculation": ["r²SCAN DFPT permittivity and Born charges with their ground state (2 atoms, 6×6×6 k-mesh, 6×6×6 k-mesh for the field's response in a reduced basis): 13 s on 4 vCPUs (Intel Xeon).", "r²SCAN-based global hybrid single point with band energies (2 atoms, 5×5×5 k-mesh, bands at 2 k-points): 2 s on 16 vCPUs (AMD EPYC).", "r²SCAN+SOC single point with band energies (2 atoms, 5×5×5 k-mesh, with a search for the band edges over many further k-points): 2 s on 4 vCPUs (Intel Xeon).", "r²SCAN-based global hybrid+SOC single point with band energies (2 atoms, 5×5×5 k-mesh, bands at 1 k-point): 11 s on 16 vCPUs (Intel Xeon).", "Together these used 4.5 vCPU-minutes."]}}